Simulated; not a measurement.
{"formula": "La2ZnTiO6", "space_group": "R-3", "property": "effective masses", "method": {"name": "r²SCAN without spin–orbit coupling or phonons, as the bare bands' conductivity masses, averaged over each edge's carriers at 300 K", "program": "The DFT code and BoltzTraP2 26.3.1"}, "notes": ["A carrier's mass is the harmonic mean over directions.", "The distance to the next band is the least at one k-point, among the states within 0.1 eV of the edge.", "Coordinates of k are in the reciprocal axes of the conventional cell.", "The remaining notes are on the crystal's structure and ground state.", "In a wide-gap oxide of Ti, V, Nb, Ta, Mo or W, the gap in r²SCAN is typically 0 to 15% below the measured edge of absorption, by our tests."], "caution": "Some of these results are doubtful; see the notes after them.", "structure": {"cell": {"a": 5.623, "c": 13.456}, "sites": [["La", "6c", 0, 0, 0.2498], ["Zn", "3a", 0, 0, 0], ["Ti", "3b", 0, 0, 0.5], ["O", "18f", 0.0134, 0.432, 0.2485]], "relaxed_in": "r²SCAN", "starting_structure": "a calculated one from the Alexandria database"}, "values": {"electron_mass_mₑ": 5.9, "electron_masses_by_direction_mₑ": {"in the ab plane": 6.3, "along c": 5.3}, "electron_density_of_states_mass_mₑ": 14, "effective_density_of_conduction_states_at_300_K_per_cm3": 1.4e+21, "conduction_bottom_at": "zone-boundary point k = (0, 0.5, 1)", "distance_to_the_next_conduction_band_eV": 0.04, "hole_mass_mₑ": 1.3, "hole_masses_by_direction_mₑ": {"in the ab plane": 1.4, "along c": 1.2}, "hole_density_of_states_mass_mₑ": 4.9, "effective_density_of_valence_states_at_300_K_per_cm3": 2.7e+20, "valence_top_at": "zone-boundary point k = (0.5, 0, 0.5)", "distance_to_the_next_valence_band_eV": 0.03}, "ground_state": {"method": "r²SCAN", "program": "dft", "energy_above_hull_meV_per_atom": 10, "magnetic_order": "none"}, "notes_on_the_results": {"notes": ["The remaining notes are on the crystal's structure and ground state.", "The crystal lies 10 meV per atom above another structure of this formula, a measured one (COD 2100561) in space group P2_1/c."], "on_the_method": {"known_error": "We have no test on bands as narrow as its electrons', whose masses depend strongly on the functional, and whose real carriers often hop as small polarons, while in our tests the holes' masses of nine semiconductors were 13% off HSE06's."}}, "run_times": {"this_property": ["r²SCAN single point with band energies (10 atoms, 4×4×4 k-mesh, bands at 74 k-points): 8 s on 4 vCPUs (AMD EPYC).", "r²SCAN single point with band energies, 4 runs (10 atoms, 4×4×4 k-mesh): from 6 s (bands at 294 k-points) to 9 s (bands at 320 k-points) on 16 vCPUs (AMD EPYC), summing to 30 s.", "BoltzTraP2, band interpolation and Boltzmann transport (10 atoms, 5 bands, 594 irreducible k-points): 9 s on 4 vCPUs (Intel Xeon).", "Together these used 9.1 vCPU-minutes."]}}